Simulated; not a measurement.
{"formula": "Sc2ZrCu", "space_group": "P4/mmm", "property": "surface energy and work function", "of": {"face": "(0 0 1)", "terminations": ["Sc, with Cu at 1.67 Å beneath it as cut", "Zr, with Sc at 2.34 Å beneath it as cut"]}, "method": {"name": "r²SCAN on a slab", "program": "dft", "known_error": "In our r²SCAN tests, work functions were 0.2 eV too low on average and up to 0.7 (37 faces of 16 crystals), and five elements' mean surface energies within 21% of measurement; compounds' are untested."}, "notes": ["The surface stress is rough: in our test on one face of a metal, it went from 0.8 to 1.9 N/m with the mesh and the thickness.", "The cut breaks 39.3 Sc–Zr (3.25 Å) bonds per nm², for the two new faces together.", "The slab's two sides differ, so its energy and stress are their means, and any pair of numbers is in the order of the terminations.", "The slab is bare and stoichiometric. A learned potential (PET-OMat) chose its cut and starting positions, from which r²SCAN relaxed it, with its middle held. A reconstruction may have been missed, and no other thickness was tried."], "values": {"mean_surface_energy_J_per_m2": 1.5, "work_function_eV": [3.67, 3.42], "mean_tensile_surface_stress_averaged_over_directions_N_per_m": 1.0, "outer_atoms_move_out_from_slab_middle_A": [{"Sc": -0.13}, {"Zr": -0.14}]}, "structure": {"cell": {"a": 3.19, "c": 8.022}, "sites": [["Sc", "2g", 0, 0, 0.2914], ["Zr", "1c", 0.5, 0.5, 0], ["Cu", "1d", 0.5, 0.5, 0.5]], "relaxed_in": "r²SCAN", "starting_structure": "a calculated one from the Alexandria database", "slab": {"atoms": 8, "thickness_A": 16.0, "surface_cell": {"a": 3.19, "b": 3.19, "gamma": 90.0}}}, "ground_state": {"method": "r²SCAN", "program": "dft", "energy_above_hull_meV_per_atom": 52, "magnetic_order": "none"}, "run_times": {"this_property": ["The learned potential PET-OMat, first guess at the structure, which DFT may not use (4 atoms): 8 s on 4 vCPUs (AMD EPYC).", "The learned potential PET-OMat, screening and relaxations of candidate slabs, 3 runs (at most 112 atoms): from 28 s (1 face) to 2.4 min (14 faces) on 16 vCPUs (AMD EPYC), summing to 3.5 min.", "r²SCAN relaxation in a fixed cell, 3 runs (cell with vacuum, 5 steps): from 30 s (28 atoms, 40 k-points) to 1.7 min (40 atoms, 36 k-points) on 16 vCPUs, summing to 2.7 min.", "r²SCAN relaxation in a fixed cell (8 atoms, 144 k-points, cell with vacuum, 4 steps): 56 s on 4 vCPUs (Intel Xeon).", "r²SCAN single point, 3 runs (cell with vacuum): from 23 s (28 atoms, 84 k-points) to 49 s (40 atoms, 68 k-points) on 16 vCPUs (AMD EPYC), summing to 1.7 min.", "r²SCAN single point, 5 runs: from 18 s (4 atoms, 2,601 k-points) to 57 s (8 atoms, 289 k-points, cell with vacuum) on 4 vCPUs (Intel Xeon), summing to 3.8 min.", "Together these used 2.4 vCPU-hours.", "These runs were for 4 cuts of its faces together."]}}